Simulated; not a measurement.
{"formula": "Bi7IrBr12", "space_group": "R-3m", "property": "electric field gradients and quadrupole couplings", "method": {"name": "r²SCAN+rVV10", "program": "dft", "known_error": "These runs use's own PAW data, which differ from the ground state's."}, "notes": ["Spin–orbit coupling is left out, which can move the gradients at and beside Bi and Ir. In our tests it moved some heavy elements' by next to nothing, and Bi's in Bi₂Se₃ by over half.", "The remaining notes are on the crystal's structure and ground state.", "Without spin–orbit coupling, the gap in r²SCAN+rVV10 of a compound of Pb, Bi or Po can be far wider than the real one, as it is in PbTe and Bi₂Te₃.", "With spin–orbit coupling a gap in r²SCAN+rVV10 is usually too narrow, so it needn't be nearer the real one than the gap without."], "caution": "Some of these results are doubtful; see the notes after them.", "structure": {"cell": {"a": 14.88, "c": 10.445}, "sites": [["Bi", "3a", 0, 0, 0], ["Bi", "18h", 0.0867, 0.9133, 0.3567], ["Ir", "3b", 0, 0, 0.5], ["Br", "18g", 0.2772, 0, 0.5], ["Br", "18h", 0.0922, 0.9078, 0.8446]], "relaxed_in": "r²SCAN+rVV10", "starting_structure": "a calculated one from the Alexandria database"}, "values": {"sites": {"Bi1": {"Vzz_1e21_V_per_m2": -1.16, "asymmetry": 0.0, "Vzz_axis": "along c", "isotope": "209Bi", "quadrupole_coupling_size_MHz": 11.9, "highest_NQR_line_MHz": 1.98}, "Bi2": {"Vzz_1e21_V_per_m2": -183, "asymmetry": 0.02, "Vzz_axis": "towards a neighbouring Ir", "isotope": "209Bi", "quadrupole_coupling_size_MHz": 1868, "highest_NQR_line_MHz": 311}, "Ir": {"Vzz_1e21_V_per_m2": -0.7, "asymmetry": 0.0, "isotope": "191Ir", "quadrupole_coupling_size_MHz": 13.9, "highest_NQR_line_MHz": 6.95}, "Br1": {"Vzz_1e21_V_per_m2": -20.4, "asymmetry": 0.39, "isotope": "79Br", "quadrupole_coupling_size_MHz": 152, "highest_NQR_line_MHz": 78.1}, "Br2": {"Vzz_1e21_V_per_m2": 12.9, "asymmetry": 0.87, "isotope": "79Br", "quadrupole_coupling_size_MHz": 96.0, "highest_NQR_line_MHz": 53.7}}}, "ground_state": {"method": "r²SCAN+rVV10", "program": "dft", "energy_above_hull_meV_per_atom": 7, "magnetic_order": "none"}, "notes_on_the_results": {"notes": ["The gradients are for atoms at rest. Vzz is the tensor's principal value of largest size. A coupling is the size of eQVzz/h, for the isotope's tabulated quadrupole moment Q (Stone, IAEA, INDC(NDS)-0833, 2021, and for Bi arXiv:2503.19488). A site's number counts its element's sites in the structure's order.", "By Löwdin's projections in the DFT code, Bi1's p orbital along the axis of Vzz holds 0.69 electrons, and the two across it 0.67 each on average; Bi2's p orbital along the axis of Vzz holds 1.29 electrons, and the two across it 0.62 each on average. These counts move charge from anions to cations, so they compare only between sites with like neighbours, and to about 0.03 electron. In our tests such counts followed large changes of a gradient, but not always those of about 10%.", "The gradient at Ir is less sure than the known error says.", "Where the asymmetry is near 1, Vzz's sign and axis say little.", "The remaining notes are on the crystal's structure and ground state.", "The crystal's relaxation began in space group R-3 with 20 atoms in the primitive cell, and ended within 0.03 Å of the higher symmetry of space group R-3m."]}, "run_times": {"this_property": ["r²SCAN+rVV10 single point with electric field gradients (20 atoms, 4×4×4 k-mesh): 45 s on 4 vCPUs (Intel Xeon).", "r²SCAN+rVV10 single point (20 atoms, 4×4×4 k-mesh): 25 s on 16 vCPUs (Intel Xeon).", "Together these used 9.7 vCPU-minutes."]}}